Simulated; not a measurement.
{"formula": "C12H8N2O5", "space_group": "C2/c", "property": "orbital make-up of the electronic states", "method": {"name": "r²SCAN+rVV10, with Löwdin's projections of the states", "program": "our DFT code", "known_error": "In our tests on 61 crystals, our DFT code and VASP agreed within 0.05 eV on a centre and 1 point on a share nine times in ten, but another choice of orbitals often changes a share by 10 to 60% of itself, and typically moves a centre by 0.1 eV, or by 0.3 for an early metal's d and 0.7 for a metal's p."}, "notes": ["Our DFT code projects the states on free atoms' orbitals, made orthogonal by Löwdin's method, and our own script averages over energy, so counts and shares are approximate.", "A shell's centre is the mean energy of the middle 80% of its filled states, over all its element's atoms, and its marks are the means around their 10% and 90% points. Its count includes its share of the bonds, so a formally empty shell has one too.", "Energies are from the valence-band top, and states are counted down to −12 eV. A shell may have gaps between its marks, so its centre is a mean and needn't be a level. Weight in a distant band can pull a mark far out, and the centre too.", "The shares of the highest filled and the lowest empty state are means over any states that are degenerate with them. Those within 0.3 eV can differ, since a flatter band nearby can outweigh that state.", "The rest of the states lies in shells that aren't named, such as most elements' outer s, or in no orbital, as between the atoms.", "The remaining notes are on the crystal's structure and ground state.", "In a crystal of molecules, the gap in r²SCAN+rVV10 was typically 35 to 45% narrower than by G₀W₀ in our tests."], "caution": "Some of these results are doubtful; see the notes after them.", "values": {"filled_shells": {"C 2p": {"electrons_per_atom": 2.8, "centre_eV": -4.89, "lower_mark_eV": -9.8, "upper_mark_eV": -1.0}, "H 1s": {"electrons_per_atom": 0.7, "centre_eV": -5.92, "lower_mark_eV": -10.0, "upper_mark_eV": -3.2}, "O 2p": {"electrons_per_atom": 4.3, "centre_eV": -3.8, "lower_mark_eV": -8.4, "upper_mark_eV": -1.2}, "N 2p": {"electrons_per_atom": 1.9, "centre_eV": -7.92, "lower_mark_eV": -8.8, "upper_mark_eV": -6.3}}, "shares_within_0.3_eV_of_the_valence_band_top_percent": {"C 2p": 67, "O 2p": 30, "N 2p": 1, "the rest": 1}, "shares_within_0.3_eV_of_the_conduction_band_bottom_percent": {"O 2p": 41, "C 2p": 31, "N 2p": 25, "the rest": 3}, "shares_of_the_highest_filled_state_percent": {"C 2p": 68, "O 2p": 29, "N 2p": 1, "the rest": 1}, "shares_of_the_lowest_empty_state_percent": {"O 2p": 38, "C 2p": 35, "N 2p": 24, "H 1s": 1, "the rest": 3}}, "structure": {"cell": {"a": 12.288, "b": 9.175, "c": 9.514, "beta": 92.59}, "sites": [["C", "8f", 0.0088, 0.2482, 0.0894], ["C", "8f", 0.0317, 0.3143, 0.5322], ["C", "8f", 0.0407, 0.1208, 0.3653], ["C", "8f", 0.1202, 0.2521, 0.6064], ["C", "8f", 0.1282, 0.0573, 0.4411], ["C", "8f", 0.1683, 0.1232, 0.5635], ["H", "8f", 0.0057, 0.4112, 0.9274], ["H", "8f", 0.079, 0.293, 0.1471], ["H", "8f", 0.1639, 0.0427, 0.9035], ["H", "8f", 0.2369, 0.077, 0.6237], ["O", "4e", 0, 0.0461, 0.25], ["O", "8f", 0.1333, 0.4529, 0.7505], ["O", "8f", 0.2306, 0.2636, 0.8088], ["N", "8f", 0.1641, 0.3271, 0.7299]], "relaxed_in": "r²SCAN+rVV10", "starting_structure": "a measured one from the Crystallography Open Database"}, "ground_state": {"method": "r²SCAN+rVV10", "program": "our DFT code", "energy_above_hull_meV_per_atom": 482, "magnetic_order": "none"}, "notes_on_the_results": {"notes": ["What a shell has below the lowest energy that is counted, as in the 2s bands of N, O and F, is left out, so its count can be short. That limit may run through a band here, so the marks and centres of H 1s may depend on it."]}, "run_times": {"this_property": ["Our DFT code, r²SCAN+rVV10 single point with density of states (54 atoms, 48 k-points, 384-point k-mesh for the density of states): 82 s on 16 vCPUs (AMD EPYC)."]}}